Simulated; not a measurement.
{"formula": "Ti2VPt", "space_group": "Ama2", "property": "plasma frequency and Fermi velocity", "method": {"name": "r²SCAN", "program": "The DFT code and BoltzTraP2 26.3.1", "known_error": "In our tests on 28 metals, its plasma frequencies missed the measured ones by 13% in the median and were mostly too high, most of all in the magnets Fe and FeSn, at 1.7 and 2.6 times the measured."}, "notes": ["BoltzTraP2 interpolated the bands from 980 irreducible k-points. The sums over the Fermi surface are at 300 K, without spin–orbit coupling. The plasma frequency is Drude's, unscreened. All electrons are taken to have one mean free path λ, which isn't calculated. Correlations that make electrons heavier are left out.", "These are the figures of the magnetic order that is given, and can change much with that order.", "The remaining notes are on the crystal's structure and ground state.", "r²SCAN can give a metal moments that are too large, or that the real one lacks, and can choose the wrong order."], "values": {"plasma_frequency_eV": 2.32, "rms_fermi_velocity_1e5_m_per_s": 1.99, "resistivity_times_mean_free_path_1e-16_ohm_m2": 19.7, "lowest_plasma_frequency_eV": 1.97, "highest_plasma_frequency_eV": 2.84, "resistivity_times_mean_free_path_along_best_axis_1e-16_ohm_m2": 13.7, "resistivity_times_mean_free_path_along_worst_axis_1e-16_ohm_m2": 26.0}, "structure": {"cell": {"a": 4.947, "b": 7.007, "c": 7.002}, "sites": [["Ti", "4a", 0, 0, 0], ["Ti", "4b", 0.25, 0.1248, 0.3802], ["V", "4b", 0.25, 0.3774, 0.129], ["Pt", "4b", 0.25, 0.252, 0.752]], "relaxed_in": "r²SCAN", "starting_structure": "a calculated one from the Open Quantum Materials Database"}, "ground_state": {"method": "r²SCAN", "program": "dft", "energy_above_hull_meV_per_atom": 0, "magnetic_order": "antiferromagnetic"}, "notes_on_the_results": {"notes": ["The plasma frequency is 2.84 eV along a, 2.03 along c and 1.97 along b, with a root mean square of 2.32. On their own k-mesh, these sums have 0.78 states per eV and atom at the Fermi level.", "The resistivity times λ is 13.7 × 10⁻¹⁶ Ω m² along a, 24.8 along c and 26.0 along b, with a harmonic mean of 19.7."]}, "run_times": {"this_property": ["r²SCAN single point with band energies, 9 runs (16 atoms, 350 k-points, spin-polarised): from 56 s (bands at 63 k-points) to 2.1 min (bands at 385 k-points) on 16 vCPUs (AMD EPYC), summing to 14 min.", "BoltzTraP2, band interpolation and Boltzmann transport, 4 runs (16 atoms, 24 bands): from 8 s (63 irreducible k-points) to 18 s (980 irreducible k-points) on 4 vCPUs (AMD EPYC), summing to 43 s.", "Together these used 3.7 vCPU-hours."]}}